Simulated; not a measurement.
{"formula": "Mg4ZnO5", "space_group": "C2/m", "property": "Seebeck coefficient against doping and temperature", "of": {"carriers": "holes"}, "method": {"name": "Boltzmann equation at a constant relaxation time, on r²SCAN's bands with spin–orbit coupling", "program": "The DFT code and BoltzTraP2 26.3.1"}, "notes": ["BoltzTraP2 interpolated the bands from 527 k-points that symmetry leaves distinct, and misses further points near the edges by about 2 meV.", "Each mass is that of one parabolic band with as many holes and the same conductivity or Seebeck coefficient.", "The values without an axis are for grains of all orientations side by side. In so low a symmetry the axes are the conductivity's principal ones, which are found anew at each doping and temperature.", "While one sign of carrier conducts, the coefficient depends on how the relaxation time changes with energy, and not on its length. The second set of values has scattering in proportion to the density of states, which in doped crystals missed measurements by more, nearly always falling short, and sometimes had the wrong sign.", "Doping only moves the Fermi level in the static crystal's bands, which is crude at 10²¹ per cm³. Phonon drag and polarons are left out, and whether the crystal can be so doped or so heated isn't calculated.", "The remaining notes are on the crystal's structure and ground state.", "The gap in r²SCAN is typically 20 to 30% too narrow, by our tests."], "caution": "Some of these results are doubtful; see the notes after them.", "structure": {"cell": {"a": 9.89, "b": 2.984, "c": 7.304, "beta": 119.53}, "sites": [["Mg", "4i", 0.2017, 0, 0.7996], ["Mg", "4i", 0.4016, 0, 0.602], ["Zn", "2a", 0, 0, 0], ["O", "2c", 0, 0, 0.5], ["O", "4i", 0.2013, 0, 0.303], ["O", "4i", 0.3974, 0, 0.1022]], "relaxed_in": "r²SCAN", "starting_structure": "a calculated one from the Alexandria database"}, "values": {"net_doping_per_cm3": [1e+18, 1e+19, 1e+20, 1e+21], "seebeck_coefficient_microvolt_per_K": {"300 K": [687, 490, 303, 151], "600 K": [801, 603, 406, 216], "900 K": [845, 647, 449, 253]}, "seebeck_coefficient_with_scattering_by_density_of_states_microvolt_per_K": {"300 K": [557, 360, 173, 63], "600 K": [703, 505, 311, 146], "900 K": [776, 577, 381, 195]}, "seebeck_coefficient_by_axis_microvolt_per_K": {"best conducting": {"300 K": [656, 459, 272, 126], "600 K": [776, 578, 382, 196], "900 K": [827, 629, 431, 237]}, "second": {"300 K": [773, 577, 389, 196], "600 K": [839, 641, 442, 240], "900 K": [862, 663, 465, 265]}, "third": {"300 K": [704, 505, 308, 144], "600 K": [802, 603, 406, 218], "900 K": [858, 660, 462, 268]}}, "conductivity_over_relaxation_time_1e18_per_ohm_m_s": {"300 K": [0.016, 0.15, 1.5, 12], "600 K": [0.012, 0.12, 1.1, 11], "900 K": [0.0096, 0.096, 0.96, 9.2]}, "conductivity_over_relaxation_time_by_axis_1e18_per_ohm_m_s": {"best conducting": {"300 K": [0.03, 0.3, 2.8, 19], "600 K": [0.017, 0.17, 1.7, 15], "900 K": [0.013, 0.13, 1.3, 12]}, "second": {"300 K": [0.0092, 0.093, 0.97, 12], "600 K": [0.012, 0.12, 1.2, 12], "900 K": [0.011, 0.11, 1.1, 11]}, "third": {"300 K": [0.0076, 0.076, 0.74, 6.1], "600 K": [0.0056, 0.056, 0.56, 5.2], "900 K": [0.0048, 0.048, 0.48, 4.6]}}, "fermi_level_below_the_valence_band_top_eV": {"300 K": [-0.13, -0.07, -0.01, 0.07], "600 K": [-0.34, -0.22, -0.1, 0.03], "900 K": [-0.57, -0.4, -0.22, -0.03]}, "conductivity_mass_in_electron_masses": {"300 K": [1.8, 1.8, 1.9, 2.3], "600 K": [2.4, 2.4, 2.5, 2.6], "900 K": [2.9, 2.9, 2.9, 3.1]}, "seebeck_mass_in_electron_masses": {"300 K": [4.5, 4.5, 4.8, 6.2], "600 K": [5.4, 5.4, 5.5, 5.5], "900 K": [5.1, 5.1, 5.1, 5.0]}, "highest_power_factor_over_relaxation_time_1e10_W_per_m_K2_s": {"300 K": 28, "600 K": 50, "900 K": 59}, "doping_at_that_power_factor_per_cm3": {"300 K": 1e+21, "600 K": 1e+21, "900 K": 1e+21}, "seebeck_coefficient_at_that_power_factor_microvolt_per_K": {"300 K": 151, "600 K": 216, "900 K": 253}, "gap_of_these_bands_eV": 4.35}, "ground_state": {"method": "r²SCAN", "program": "dft", "energy_above_hull_meV_per_atom": 18, "magnetic_order": "none"}, "notes_on_the_results": {"notes": ["The bands have a gap of 4.35 eV, against a gap of 4.35 eV without spin–orbit coupling.", "Within 0.3 eV of their top, the valence bands have maxima at the zone-boundary point k = (1, 0, −0.5) (one valley), at a point near k = (0.61, 0.12, 0.08) (4 valleys, 0.06 eV lower), at the zone-boundary point k = (1, 0, 0) (one valley, 0.11 eV lower) and at a point near k = (0, 0.29, 0) (2 valleys, 0.23 eV lower). Here k is in the reciprocal axes of the conventional cell. Valleys with a barrier of under 15 meV between them count as one.", "The highest power factor is sought among the dopings of 10¹⁷ to 10²¹ per cm³ that give the coefficient the carriers' own sign, and leave the Fermi level within 0.5 eV of the gap. At 300, 600 and 900 K it is still rising at one of those limits."], "on_the_method": {"known_error": "In our only tests with gaps over 1 eV in r²SCAN, on three oxides and TiCoSb, whose gaps reach 2.2 eV, it fell short of all 14 measured coefficients, typically by a third."}}, "run_times": {"this_property": ["r²SCAN+SOC single point with band energies, 3 runs (10 atoms, 108 k-points): from 11 s (bands at 124 k-points) to 23 s (bands at 302 k-points) on 16 vCPUs (AMD EPYC), summing to 50 s.", "BoltzTraP2, band interpolation and Boltzmann transport (10 atoms, 8 bands, 527 irreducible k-points): 17 s on 4 vCPUs (AMD EPYC).", "BoltzTraP2, band interpolation and search for valleys (10 atoms, 8 bands, 527 irreducible k-points): 11 s on 4 vCPUs (AMD EPYC).", "Together these used 15 vCPU-minutes."]}}